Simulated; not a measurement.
{"formula": "C9H11NO3S", "space_group": "P2_1/m", "property": "refractive index and optical absorption", "method": {"name": "r²SCAN+rVV10 by independent particles, moved to HSE06's gap, without excitons, local fields, phonons or spin–orbit coupling", "program": "dft", "known_error": "In our tests on three crystals of molecules or rare-gas atoms the refractive index was 6 to 9% too high, partly because their relaxed cells are denser than the measured ones."}, "notes": ["Local fields, which are strong in a molecule or a molecular ion, would lower the index most along its bonds, and can halve the birefringence, though they hardly changed a carbonate's.", "The onsets rest on HSE06's gap, which is too narrow in such crystals, and leave out excitons, which lower a real edge and so take back much of that error, or reverse it. In our two tests, that gap lay 0.3 and 0.4 eV above the measured edge of absorption.", "Coordinates of k are in the reciprocal axes of the conventional cell.", "The remaining notes are on the crystal's structure and ground state.", "In a crystal of molecules, the gap in r²SCAN+rVV10 was typically 35 to 45% narrower than by G₀W₀ in our tests."], "structure": {"cell": {"a": 7.563, "b": 6.574, "c": 10.256, "beta": 106.93}, "sites": [["C", "2e", 0.03, 0.25, 0.0726], ["C", "2e", 0.1047, 0.25, 0.2111], ["C", "2e", 0.2991, 0.25, 0.2365], ["C", "2e", 0.3312, 0.25, 0.1123], ["C", "2e", 0.3321, 0.25, 0.6694], ["C", "2e", 0.6671, 0.25, 0.7377], ["C", "2e", 0.8388, 0.25, 0.9875], ["C", "4f", 0.2354, 0.0586, 0.6925], ["H", "2e", 0.0276, 0.25, 0.2844], ["H", "2e", 0.3565, 0.25, 0.5696], ["H", "2e", 0.4017, 0.25, 0.335], ["H", "2e", 0.4544, 0.25, 0.0793], ["H", "2e", 0.9413, 0.25, 0.8224], ["H", "4f", 0.0957, 0.0564, 0.622], ["H", "4f", 0.2264, 0.0529, 0.7968], ["H", "4f", 0.309, 0.5765, 0.6752], ["O", "2e", 0.1688, 0.25, 0.0113], ["O", "2e", 0.514, 0.25, 0.7723], ["O", "2e", 0.7104, 0.25, 0.0366], ["N", "2e", 0.8222, 0.25, 0.8484], ["S", "2e", 0.6929, 0.25, 0.5822]], "relaxed_in": "r²SCAN+rVV10", "starting_structure": "a measured one from the Crystallography Open Database"}, "values": {"refractive_index_at_long_wavelengths": 1.75, "electronic_permittivity": 3.06, "refractive_index_at_589_nm": 1.8, "refractive_index_at_589_nm_by_polarisation": {"along b": 1.54, "at 15° from a": 1.88, "at 32° from c": 1.95}, "birefringence_at_long_wavelengths": 0.346, "birefringence_at_589_nm": 0.41, "abbe_number": 18, "onset_of_direct_absorption_at_1_per_μm_eV": 3.86, "onset_above_band_gap_eV": 0.03, "onset_of_direct_absorption_at_10_per_μm_eV": 3.95, "direct_absorption_at_589_nm_per_μm": 0, "efficiency_of_an_ideal_solar_cell_0.5_μm_thick_by_direct_absorption_percent": 0.1}, "ground_state": {"method": "r²SCAN+rVV10", "program": "dft", "energy_above_hull_meV_per_atom": 226, "magnetic_order": "none"}, "notes_on_the_results": {"notes": ["Every transition is moved up by 0.90 eV, which makes the least direct gap 3.85 eV, as in HSE06. The band gap in HSE06 is 3.83 eV, and without phonons nothing is absorbed between the two.", "The transition across r²SCAN+rVV10's least direct gap, at the zone-boundary point k = (0.5, 0, −0.5), is weak: its Kane energy 2|p|²/m is 0.04 eV, as a mean over polarisations. The first transition at that point whose mean Kane energy is 1 eV or more lies 0.50 eV higher. But absorption is strong just above that gap, so the transition across the least direct gap doesn't describe the edge.", "The polarisations' onsets lie close together: their spread, from where one reaches 1 per μm to where all do, is 0.06 eV.", "Up to 11 eV, the mean ε₂, smoothed by 0.1 eV, has 6 peaks, of which the lowest in energy and the most prominent are 5.2 at 4.4 eV, 2.5 at 5.7 eV, 1.8 at 7.2 eV and 2.6 at 10.1 eV.", "The remaining notes are on the crystal's structure and ground state.", "Its volume ends 8% smaller and its cell's b ends 6% shorter than in the measured structure from which it began. The calculation leaves out thermal and zero-point expansion."]}, "run_times": {"this_property": ["HSE06 single point with band energies (50 atoms, 24 k-points, bands at 4 k-points): 22 s on 32 vCPUs (AMD EPYC).", "r²SCAN+rVV10 single point with independent-particle optics (50 atoms, 36 k-points, 18-point k-mesh for the optics, 196 bands, k·p interpolation between the k-points): 22 s on 16 vCPUs (AMD EPYC).", "r²SCAN+rVV10 single point with independent-particle optics (50 atoms, 36 k-points, 1 k-point for the optics, 70 empty bands): 21 s on 16 vCPUs (AMD EPYC).", "Together these used 23 vCPU-minutes."]}}